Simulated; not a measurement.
{"formula": "NaSc(SO4)2", "space_group": "C2/m", "property": "band gap under pressure", "method": {"name": "r²SCAN, from cells of slightly less and more volume with the shape and atoms relaxed, at 0 K", "program": "dft", "known_error": "In our tests of r²SCAN on nine mostly stiff crystals without moments, the gap's dE/d ln V was on average 1.0 eV from the measured one and its dE/dP 7 meV per GPa, though a soft crystal's error per GPa can be many times that."}, "notes": ["The remaining notes are on the crystal's structure and ground state.", "The gap in r²SCAN is typically 20 to 30% too narrow, by our tests."], "caution": "Some of these results are doubtful; see the notes after them.", "structure": {"cell": {"a": 8.259, "b": 5.307, "c": 7.164, "beta": 90.07}, "sites": [["Na", "2a", 0, 0, 0], ["Sc", "2c", 0, 0, 0.5], ["S", "4i", 0.3555, 0, 0.2679], ["O", "4i", 0.2399, 0, 0.4262], ["O", "4i", 0.2771, 0, 0.0885], ["O", "8j", 0.0392, 0.2722, 0.7107]], "relaxed_in": "r²SCAN", "starting_structure": "a calculated one, made by putting other elements into a structure from the Materials Project or the Crystallography Open Database and relaxing it with the learned potential PET-OMat"}, "values": {"gap_slope_with_pressure_meV_per_GPa": -6.4, "gap_slope_with_log_volume_eV": 0.18, "least_direct_gap_slope_with_log_volume_eV": 0.18, "hydrostatic_bulk_modulus_GPa": 28.0}, "ground_state": {"method": "r²SCAN", "program": "dft", "energy_above_hull_meV_per_atom": 1, "band_gap_eV": 4.69, "magnetic_order": "none"}, "notes_on_the_results": {"notes": ["With 2% less and more volume (steps of 0.02 in ln V), and the shape and atoms relaxed, the pressure changes by +0.62 and −0.50 GPa, which is a bulk modulus of 28.0 GPa. Each 1% of volume changes a by 0.32%, b by 0.04% and c by 0.64%, and the angles too.", "The r²SCAN gap changes by −2 meV when squeezed and by +5 meV when stretched, so dE/d ln V is 0.18 eV and dE/dP is −6.4 meV per GPa. The two sides differ, so that slope is rough.", "The gap stays direct, so the least direct gap has nearly the same slope.", "A slope of under 1 eV in the volume is within the method's error, so even its sign is unsure."]}, "run_times": {"this_property": ["r²SCAN relaxation in a fixed cell, 7 runs (12 atoms, 240 k-points): from 8 s (1 step) to 29 s (6 steps) on 16 vCPUs (Intel Xeon), summing to 1.9 min.", "r²SCAN single point with band energies, 3 runs (12 atoms, bands at 53 k-points): from 15 s (60 k-points) to 15 s (64 k-points) on 4 vCPUs (Intel Xeon), summing to 45 s.", "Together these used 33 vCPU-minutes."]}}